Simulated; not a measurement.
{"formula": "La3SeS2", "space_group": "Immm", "property": "electric field gradients and quadrupole couplings", "method": {"name": "r²SCAN+rVV10", "program": "dft", "known_error": "In our tests on 74 crystals, 83 quadrupole couplings of various elements lay typically 10% from the measured ones, and within 25% four times in five, though small ones can be far off."}, "notes": ["The gradients are for atoms at rest. Vzz is the tensor's principal value of largest size. A coupling is the size of eQVzz/h, for the isotope's tabulated quadrupole moment Q (Stone, IAEA, INDC(NDS)-0833, 2021). A site's number counts its element's sites in the structure's order."], "caution": "Some of these results are doubtful; see the notes after them.", "values": {"sites": {"La1": {"Vzz_1e21_V_per_m2": -0.89, "asymmetry": 0.09, "Vzz_axis": "along b (towards a neighbouring Se)", "isotope": "139La", "quadrupole_coupling_size_MHz": 4.41, "highest_NQR_line_MHz": 0.944}, "La2": {"Vzz_1e21_V_per_m2": 0.81, "asymmetry": 0.0, "Vzz_axis": "along b (towards a neighbouring S)", "isotope": "139La", "quadrupole_coupling_size_MHz": 4.03, "highest_NQR_line_MHz": 0.864}, "Se": {"Vzz_1e21_V_per_m2": -1.78, "asymmetry": 0.33}, "S": {"Vzz_1e21_V_per_m2": 0.49, "asymmetry": 0.14, "isotope": "33S", "quadrupole_coupling_size_MHz": 0.821, "highest_NQR_line_MHz": 0.412}}}, "structure": {"cell": {"a": 4.19, "b": 5.943, "c": 12.615}, "sites": [["La", "2a", 0, 0, 0], ["La", "4i", 0, 0, 0.3264], ["Se", "2d", 0.5, 0, 0.5], ["S", "4j", 0.5, 0, 0.1644]], "relaxed_in": "r²SCAN+rVV10", "starting_structure": "a calculated one from the Alexandria database"}, "ground_state": {"method": "r²SCAN+rVV10", "program": "dft", "energy_above_hull_meV_per_atom": 11, "magnetic_order": "none"}, "notes_on_the_results": {"notes": ["At La1, a coarser mesh of k-points changes the gradient by 6%.", "At La2, a coarser mesh of k-points changes the gradient by 5%.", "At Se and S, a coarser mesh of k-points may change the gradient by up to a quarter, or by 0.04 × 10²¹ V/m² where it is small.", "The remaining notes are on the crystal's structure and ground state.", "Another structure of this formula, one from OQMD in space group P-3m1, lies 8 meV per atom below the crystal."]}, "run_times": {"this_property": ["r²SCAN+rVV10 single point with electric field gradients, 2 runs (6 atoms): 12 s (1,125 k-points) and 18 s (2,560 k-points) on 16 vCPUs (AMD EPYC)."]}}